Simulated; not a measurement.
{"formula": "Mg2Au5", "space_group": "C2/c", "property": "optical response and colour of a metal", "method": {"name": "r²SCAN", "program": "dft", "known_error": "In our tests on 21 metals, its reflectance near 633 nm missed the measured one by 4 percentage points in the median, but by 19 to 28 in copper, TiN and AuAl₂, and in an earlier test by 38 in VN."}, "notes": ["The spectrum is that of independent particles, without local fields or spin–orbit coupling. The free electrons' damping isn't calculated, but taken as 0.1 eV. The transitions between bands are smeared by 0.1 eV, and their lifetimes, which would smooth peaks and dips, are left out.", "A reflectance is a flat surface's at normal incidence, and the colour is that of its mirror reflection in daylight. They and ε are means over polarisations. The film is free-standing and has that mean ε, and the sunlight is AM1.5G. The sphere is far smaller than the wavelength, and a value for a range is a mean over photon energy.", "r²SCAN puts the filled d bands of Au too high, so any transitions from them begin too low, in a true metal by some tenths of an eV.", "The lowest plasmon is taken as the first energy at which ε₁ rises through zero with an ε₂ under 2, or under 5 if that zero is sharp."], "values": {"unscreened_plasma_energy_of_free_electrons_eV": 6.32, "least_unscreened_plasma_energy_over_polarisations_eV": 5.77, "polarisation_of_plasmon_and_onset": "in the direction in which the crystal conducts best", "lowest_plasmon_eV": null, "interband_onset_eV": null, "reflectance_percent": {"450 nm": 66, "550 nm": 79, "633 nm": 82, "650 nm": 82}, "permittivity_at_633_nm": {"ε1": -20, "ε2": 10}, "interband_ε2": {"0.5 eV": 98, "0.75 eV": 82, "1 eV": 56, "1.25 eV": 32, "1.5 eV": 21, "2 eV": 9.4, "3 eV": 5.7, "5 eV": 4.3}, "plasmonic_quality_−ε1/ε2_at_633_nm": 1.9, "colour_CIELAB": {"L*": 91, "a*": -1, "b*": 10, "C*": 10}, "sunlight_absorbed_by_an_opaque_piece_percent": 20, "daylight_through_a_10_nm_film_percent": 34, "width_of_hyperbolic_range_eV": 0.0, "absorption_of_a_small_sphere_in_water_um2_per_um3": {"400 to 700 nm": 23, "700 to 1350 nm": 2.0}, "mean_interband_ε2_from_800_to_2500_nm": 55}, "structure": {"cell": {"a": 13.149, "b": 4.953, "c": 7.508, "beta": 93.09}, "sites": [["Mg", "8f", 0.0803, 0.1897, 0.1016], ["Au", "4e", 0, 0.6889, 0.25], ["Au", "8f", 0.1323, 0.3082, 0.4572], ["Au", "8f", 0.2134, 0.1816, 0.8174]], "relaxed_in": "r²SCAN", "starting_structure": "a calculated one from the Alexandria database"}, "ground_state": {"method": "r²SCAN", "program": "dft", "energy_above_hull_meV_per_atom": 34, "magnetic_order": "none"}, "notes_on_the_results": {"notes": ["The free electrons' plasma energy is 6.32 eV (6.6 at 32° from a, 6.5 along b and 5.8 at 29° from c). The plasmon is given for light polarised in the direction in which the crystal conducts best. That polarisation's ε₁ first rises through zero at 6.60 eV, but with an ε₂ of 3.3 that is too damped to count as a plasmon. With such a loss a zero counts only if its width is under a fifth of its energy, and this one's width is more than that energy. That polarisation has no plasmon up to 22 eV.", "For light polarised in the direction in which the crystal conducts best, the ε₂ of the transitions between bands is already over 1 at 0.3 eV, the lowest energy that is looked at, so no onset is given.", "At 633 nm, depending on the polarisation, the reflectance runs from 77 to 85%, a contrast of 8 points.", "The absorption of a small sphere of it in water has no strong, clear peak between 0.5 and 5 eV, but rises to 94 μm² per μm³ by 5 eV. The sphere's plasmon needs ε₁ near −3.5 and a small ε₂.", "From 6.26 eV to 7.36 eV, ε₁ is negative for one polarisation and positive for another. But to count as hyperbolic it has to be larger in size than ε₂ in both, and no such range is 0.05 eV wide. Within that stretch it comes nearest at 6.42 eV, where ε is −0.14 + 3.3i nearly perpendicular to the bc plane and 0.14 + 3.5i at 4° from c."]}, "run_times": {"this_property": ["r²SCAN single point with independent-particle optics (14 atoms, 288 k-points, 144-point k-mesh for the optics, 189 bands, k·p interpolation between the k-points): 1.9 min on 16 vCPUs (Intel Xeon)."]}}